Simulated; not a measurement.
{"formula": "Li3Tl3CdBr8", "space_group": "R-3m", "property": "electric field gradients and quadrupole couplings", "method": {"name": "r²SCAN+rVV10", "program": "dft", "known_error": "In our tests on 74 crystals, 83 quadrupole couplings of various elements lay typically 10% from the measured ones, and within 25% four times in five, though small ones can be far off."}, "notes": ["The gradients are for atoms at rest. Vzz is the tensor's principal value of largest size. A coupling is the size of eQVzz/h, for the isotope's tabulated quadrupole moment Q (Stone, IAEA, INDC(NDS)-0833, 2021). A site's number counts its element's sites in the structure's order.", "Spin–orbit coupling is left out, which can move the gradients at and beside Tl. In our tests it moved some heavy elements' by next to nothing, and Bi's in Bi₂Se₃ by over half.", "We haven't compared a gradient at Tl with measurement, so the known error doesn't cover it.", "The remaining notes are on the crystal's structure and ground state.", "Without spin–orbit coupling, the gap in r²SCAN+rVV10 of a halide of Tl or Pb is typically about 10% too narrow.", "With spin–orbit coupling a gap in r²SCAN+rVV10 is usually too narrow, so it needn't be nearer the real one than the gap without."], "structure": {"cell": {"a": 8.032, "c": 22.887}, "sites": [["Li", "9d", 0.5, 0, 0.5], ["Tl", "9e", 0.5, 0, 0], ["Cd", "3b", 0, 0, 0.5], ["Br", "6c", 0, 0, 0.2319], ["Br", "18h", 0.1648, 0.8352, 0.1004]], "relaxed_in": "r²SCAN+rVV10", "starting_structure": "a calculated one from the Alexandria database"}, "values": {"sites": {"Li": {"Vzz_1e21_V_per_m2": -0.01, "asymmetry": 0.35, "isotope": "7Li", "quadrupole_coupling_size_MHz": 0.01, "highest_NQR_line_MHz": 0.005}, "Tl": {"Vzz_1e21_V_per_m2": -8.9, "asymmetry": 0.03}, "Cd": {"Vzz_1e21_V_per_m2": 1.29, "asymmetry": 0.0}, "Br1": {"Vzz_1e21_V_per_m2": 4.06, "asymmetry": 0.0, "Vzz_axis": "along c", "isotope": "79Br", "quadrupole_coupling_size_MHz": 30.3, "highest_NQR_line_MHz": 15.2}, "Br2": {"Vzz_1e21_V_per_m2": 7.08, "asymmetry": 0.59, "Vzz_axis": "towards a neighbouring Cd", "isotope": "79Br", "quadrupole_coupling_size_MHz": 52.8, "highest_NQR_line_MHz": 27.9}}}, "ground_state": {"method": "r²SCAN+rVV10", "program": "dft", "energy_above_hull_meV_per_atom": 44, "magnetic_order": "none"}, "notes_on_the_results": {"notes": ["By Löwdin's projections, Br1's p orbital along the axis of Vzz holds 1.81 electrons, and the two across it 1.87 each on average; Br2's p orbital along the axis of Vzz holds 1.85 electrons, and the two across it 1.86 each on average. These counts move charge from anions to cations, so they compare only between sites with like neighbours, and to about 0.03 electron. In our tests an imbalance of under 0.2 electron followed the gradient poorly."]}, "run_times": {"this_property": ["r²SCAN+rVV10 single point with electric field gradients (15 atoms, 108 k-points): 23 s on 4 vCPUs (Intel Xeon).", "r²SCAN+rVV10 single point (15 atoms, 108 k-points): 31 s on 4 vCPUs (Intel Xeon).", "Together these used 3.6 vCPU-minutes."]}}